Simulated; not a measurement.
{"formula": "PdPtAuB", "space_group": "R3m", "property": "Mössbauer parameters", "of": {"nucleus": "197Au"}, "method": {"name": "r²SCAN", "program": "dft", "known_error": "Those of linear gold(I) were 11 to 38% too small, and those of square-planar gold(III) up to 1.9 mm/s off, most of all where the measured one is near zero."}, "notes": ["Spin–orbit coupling is left out, which can move the gradients at and beside Pt and Au. In our tests it moved some heavy elements' by next to nothing, and Bi's in Bi₂Se₃ by over half."], "values": {"sites": {"Au": {"isomer_shift_mm_per_s": null, "quadrupole_splitting_mm_per_s": -1.52, "Vzz_1e21_V_per_m2": -14.4, "asymmetry": 0, "Vzz_axis": "along c"}}}, "structure": {"cell": {"a": 3.222, "c": 19.247}, "sites": [["Pd", "3a", 0, 0, 0], ["Pt", "3a", 0, 0, 0.2212], ["Au", "3a", 0, 0, 0.7765], ["B", "3a", 0, 0, 0.6042]], "relaxed_in": "r²SCAN", "starting_structure": "a calculated one from the Alexandria database"}, "ground_state": {"method": "r²SCAN", "program": "dft", "energy_above_hull_meV_per_atom": 71, "magnetic_order": "none"}, "notes_on_the_results": {"notes": ["The parameters are for atoms at rest. Velocities are for the γ ray of 77.3 keV. The splitting has the sign of eQVzz, for the ground level's tabulated quadrupole moment Q of +547 mb (Stone, IAEA, INDC(NDS)-0833, 2021).", "At Au the isomer shift comes out as +0.57 mm/s.", "By Löwdin's projections in the DFT code, Au's d orbitals hold 9.76 electrons, and dxy + dx²−y² − (dxz + dyz)/2 − dz² is +0.03, with z along the axis of Vzz. These counts move charge from anions to cations, so they compare only between sites with like neighbours, and to about 0.03 electron. A positive imbalance makes Vzz more positive, but uneven p orbitals, which aren't counted, often outweigh it.", "The isomer shift is against a source in Pt, from the density at the nucleus by a straight line that is fitted to the measured shifts of 12 sites. It misses those by nearly a fifth of their range, so the shift isn't given as a value."]}, "run_times": {"this_property": ["r²SCAN single point with electric field gradients (4 atoms, 17,150 k-points): 3.2 min on 4 vCPUs (Intel Xeon).", "r²SCAN single point with electric field gradients on a coarser k-mesh as a check (4 atoms, 8,000 k-points): 73 s on 4 vCPUs (Intel Xeon).", "r²SCAN single point (4 atoms, 4,096 k-points): 42 s on 4 vCPUs (AMD EPYC).", "Together these used 20 vCPU-minutes."]}}